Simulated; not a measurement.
{"formula": "Sn6SiO8", "space_group": "P6_3mc", "property": "band gap under pressure", "method": {"name": "r²SCAN, from cells of slightly less and more volume with the shape and atoms relaxed, at 0 K", "program": "dft", "known_error": "In our tests of r²SCAN on nine mostly stiff crystals without moments, the gap's dE/d ln V was on average 1.0 eV from the measured one and its dE/dP 7 meV per GPa, though a soft crystal's error per GPa can be many times that."}, "notes": ["The slopes leave out spin–orbit coupling, which can change them.", "The remaining notes are on the crystal's structure and ground state.", "The gap in r²SCAN is typically 20 to 30% too narrow, by our tests."], "caution": "Some of these results are doubtful; see the notes after them.", "structure": {"cell": {"a": 7.321, "c": 11.847}, "sites": [["Sn", "6c", 0.1723, 0.8277, 0], ["Sn", "6c", 0.4941, 0.5059, 0.2424], ["Si", "2b", "1/3", "2/3", 0.499], ["O", "2b", "1/3", "2/3", 0.3601], ["O", "2b", "1/3", "2/3", 0.9782], ["O", "6c", 0.1933, 0.8067, 0.1744], ["O", "6c", 0.4559, 0.5441, 0.546]], "relaxed_in": "r²SCAN", "starting_structure": "a measured one from the Crystallography Open Database"}, "values": {"gap_slope_with_pressure_meV_per_GPa": -89.2, "gap_slope_with_log_volume_eV": 3.5, "least_direct_gap_slope_with_log_volume_eV": 3.43, "hydrostatic_bulk_modulus_GPa": 39.3}, "ground_state": {"method": "r²SCAN", "program": "dft", "energy_above_hull_meV_per_atom": 45, "band_gap_eV": 2.09, "band_gap_with_spin_orbit_eV": 2.07, "magnetic_order": "none"}, "notes_on_the_results": {"notes": ["With 2% less and more volume (steps of 0.02 in ln V), and the shape and atoms relaxed, the pressure changes by +0.82 and −0.75 GPa, which is a bulk modulus of 39.3 GPa. Each 1% of volume changes a by 0.34% and c by 0.31%.", "The r²SCAN gap changes by −73 meV when squeezed and by +67 meV when stretched, so dE/d ln V is 3.50 eV and dE/dP is −89.2 meV per GPa.", "The least direct gap changes by −70 meV when squeezed and by +67 meV when stretched, so its dE/d ln V is 3.43 eV and its dE/dP is −87.3 meV per GPa.", "A small strain leads to a lower energy, so the structure may be unstable, and these results are for it with its symmetry kept."]}, "run_times": {"this_property": ["r²SCAN relaxation in a fixed cell, 5 runs (30 atoms, 100 k-points): from 39 s (1 step) to 2.2 min (7 steps) on 16 vCPUs, summing to 7.8 min.", "r²SCAN single point with band energies, 3 runs (30 atoms): from 16 s (32 k-points, bands at 24 k-points) to 38 s (18 k-points, bands at 25 k-points) on 16 vCPUs (AMD EPYC), summing to 70 s.", "Together these used 2.4 vCPU-hours."]}}